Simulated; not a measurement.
{"material": "amorphous As₂₇Ge₂₇S₂₆Se₂₀", "nominal_atomic_percent": {"As": 27.0, "Ge": 27.0, "S": 26.0, "Se": 20.0}, "how_its_cells_were_made": "A learned potential (a NEP) cooled 6 melts of about 100 atoms (starting temperature 1200 K) at 0.7 K/ps, under 0.3 GPa, and another, PET-MAD, annealed them. VASP, in r²SCAN+rVV10 without spin, then relaxed each glass's atoms and volume at 0 K. The melts were cooled under a load, which was chosen to bring six trial glasses near their measured densities. So fast a quench leaves more disorder than a real glass has, and the composition may really crystallise or unmix.", "cell": "Number 4 of 6. One cell's values scatter about the glass's.", "atoms_in_the_cell": {"As": 28, "Ge": 28, "S": 27, "Se": 21}, "structure": {"method": "A learned potential's quench, last relaxed in r²SCAN+rVV10 by our DFT code.", "cubic_cell_side_angstrom": 14.142, "positions_angstrom": {"As": [[8.51, 5.38, 1.79], [2.35, 1.15, 10.3], [6.28, 8.36, 1.08], [9.17, 7.07, 13.82], [6.59, 12.47, 0.63], [1.19, 12.44, 13.58], [10.86, 6.09, 2.64], [7.64, 7.79, 11.92], [13.23, 11.21, 13.98], [0.87, 9.83, 8.32], [0.63, 8.54, 12.17], [6.79, 0.22, 9.68], [1.11, 0.04, 1.19], [11.99, 7.89, 8.02], [11.34, 8.33, 13.77], [4.14, 7.31, 0.4], [5.14, 5.81, 3.45], [13.22, 5.57, 13.78], [7.21, 7.08, 2.99], [4.34, 11.56, 0.76], [11.82, 8.15, 2.01], [8.72, 12.88, 6.32], [8.18, 13.85, 4.07], [12.4, 6.11, 4.67], [13.98, 4.5, 3.56], [1.28, 6.27, 0.58], [1.71, 3.95, 6.6], [5.81, 3.7, 4.56]], "Ge": [[6.61, 6.39, 6.74], [10.1, 6.47, 7.3], [9.28, 0.22, 9.45], [2.23, 10.38, 4.71], [13.46, 10.95, 6.65], [6.05, 8.84, 9.79], [8.19, 11.15, 10.31], [9.56, 6.71, 10.75], [6.45, 1.96, 12.2], [7.56, 11.84, 2.8], [3.14, 13.15, 2.29], [0.13, 0.16, 4.56], [6.53, 13.44, 7.38], [2.22, 11.27, 9.91], [1.12, 13.24, 11.18], [0.19, 3.79, 12.54], [4.34, 7.96, 12.01], [5.81, 0.58, 1.02], [10.92, 1.67, 3.31], [12.67, 1.18, 10.61], [3.73, 1.62, 7.0], [4.97, 9.91, 2.44], [12.37, 4.44, 1.62], [0.33, 2.42, 9.55], [10.07, 10.4, 0.02], [7.75, 3.4, 3.05], [4.33, 10.51, 8.66], [3.84, 4.58, 12.4]], "S": [[4.48, 0.77, 2.78], [2.27, 3.15, 13.15], [5.35, 3.61, 11.07], [6.39, 12.46, 10.78], [3.07, 8.98, 3.22], [5.7, 1.02, 6.18], [8.48, 7.54, 6.13], [12.66, 2.01, 4.59], [9.31, 2.69, 4.47], [9.8, 5.32, 12.53], [2.72, 9.58, 6.97], [0.91, 8.54, 0.26], [2.63, 2.41, 5.2], [0.97, 6.38, 2.8], [5.17, 5.37, 14.03], [13.44, 10.32, 11.85], [6.15, 10.73, 4.13], [4.96, 11.92, 7.04], [13.16, 13.15, 10.35], [0.01, 2.61, 7.38], [2.86, 6.26, 11.35], [11.21, 12.27, 13.65], [7.05, 4.23, 6.39], [2.77, 12.52, 4.49], [4.65, 1.04, 13.31], [0.07, 4.45, 10.42], [2.59, 9.74, 11.76]], "Se": [[7.67, 2.04, 1.03], [3.47, 3.64, 8.26], [5.67, 6.65, 8.89], [10.19, 12.3, 10.15], [8.02, 9.69, 8.52], [9.24, 10.2, 2.28], [10.33, 13.54, 3.07], [11.31, 9.99, 7.09], [11.19, 2.47, 1.1], [2.6, 14.06, 8.24], [7.97, 10.12, 12.54], [10.38, 1.87, 10.73], [9.18, 5.15, 9.02], [13.58, 13.05, 2.44], [4.74, 7.03, 5.46], [12.88, 13.17, 6.34], [11.3, 4.72, 6.23], [9.65, 0.79, 7.2], [13.35, 1.65, 12.85], [11.43, 8.13, 10.36], [14.12, 9.76, 4.68]]}}, "density": {"method": "The volume that VASP's r²SCAN+rVV10 gave after the learned potential's quench.", "known_error": "It was about 4% under the measured density in 32 chalcogenide glasses and films.", "g_per_cm3": 3.91}, "thermal_conductivity": {"method": "Calculated by the harmonic theory of Allen and Feldman, in r²SCAN+rVV10 without spin, by our plane-wave PAW DFT code. That relaxed the cell's atoms again at its volume, to 0.003 eV/Å, and found its force constants by perturbation theory, at 300 eV and Γ. They were interpolated to 4×4×4 wavevectors, with the long-ranged forces of the Born charges. A mode's diffusivity sums its couplings to the others by the heat flux, and we gave that sum's delta function a Gaussian's standard deviation of 0.48 meV, which is four spacings of the lower half of the modes. The modes have Bose–Einstein statistics, and the structure is frozen at every temperature. Anharmonicity, the long free paths of sound waves, any electrons' heat and a film's interfaces are left out.", "known_error": "It usually reads low, and it failed its check on changes. For about 35 chalcogenide glasses and films at room temperature, it gave a median of about 0.75 of the measured value, and 0.6 to 1.15 for eight in ten. Most bulk selenides read about 0.7, as did Ge₂Sb₂Te₅, the best-measured film, while one laboratory's films and two Te-rich glasses mostly read high. It followed the changes among bulk Ge–Ga–Se glasses, but among like tellurides it did worse than assuming none. Other temperatures are unchecked, and many such glasses soften or crystallise below 600 K.", "at_300_k_w_per_m_k": 0.179, "along_x_y_and_z_at_300_k_w_per_m_k": [0.179, 0.168, 0.189], "by_temperature_w_per_m_k": {"100 K": 0.157, "150 K": 0.169, "200 K": 0.174, "250 K": 0.177, "300 K": 0.179, "400 K": 0.181, "500 K": 0.181, "600 K": 0.182}}, "dielectric_response": {"method": "Perturbation theory in r²SCAN+rVV10 by our DFT code, on one shifted k-point, with the ions' part from the harmonic modes at Γ. One soft mode can dominate that part in a cell.", "known_error": "These weren't checked against measurements, and defect levels in a quenched cell's gap can inflate them. In 99 chalcogenide cells the electronic constant was a median 6% above that of a method in VASP, and the static one 9%.", "electronic_dielectric_constant": 8.98, "static_dielectric_constant": 13.2, "mean_born_charges_e": {"As": 0.36, "Ge": 2.3, "S": -1.75, "Se": -1.29}}, "run_times": ["r²SCAN+rVV10 relaxation, perturbation theory with a field and Allen–Feldman sums in our DFT code (104 atoms): 897 s on 16 vCPUs (AMD EPYC)."]}